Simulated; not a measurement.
{"formula": "Mn(SO4)F", "space_group": "C2/c", "property": "relaxed structure and formation energy", "method": {"name": "r²SCAN+U (U = 1.7 eV on Mn)", "program": "dft", "known_error": "On oxides and halides with a U in our tests, it missed measured formation enthalpies by 0.03 eV per atom and volumes by 1% on average. Its competing phases and elements may have used any of our builds. Put on one zero, their energies agreed within 0.13 meV per atom in nine of ten, but about one magnetic run in fifty ended in another state."}, "notes": ["The hull is built from a list of measured and predicted phases of these elements, in the same method. Most of those were relaxed by a learned potential and then loosely by DFT, which in a few left the potential's cell as it was.", "The energies of the metals with a U, and of O₂, F₂ and Cl₂, each have a shift that is fitted to measured formation enthalpies.", "In our tests on fluorides of Cr and Co, the method favoured the metal's higher valence by about 0.2 eV per metal atom, which bears on the energy above the hull.", "A label such as O1 counts that element's sites, in the structure's order.", "Its gap is called direct or indirect in the zone of the magnetic cell, which is twice as large as the crystal's primitive cell and folds its bands.", "In our tests on oxides, the gap in r²SCAN with a U missed measured ones by 0.5 eV on average, and was about as often too wide as too narrow.", "r²SCAN+U can choose the wrong magnetic order, or give one to a crystal that really has none."], "caution": "Some of these results are doubtful; see the notes after them.", "values": {"formation_energy_eV_per_atom": -1.878, "energy_above_hull_meV_per_atom": 16, "band_gap_eV": 0.24, "gap_is_direct": true, "least_direct_gap_eV": 0.24, "density_g_per_cm3": 3.41, "volume_Å3_per_atom": 11.81, "magnetic_order": "antiferromagnetic", "kind_of_order_is_decided_in_this_method": true, "net_moment_μB_per_formula_unit": 0.0, "dimensions_of_bonding": 3, "is_polar": false, "nearest_neighbours_Å": {"S–O": 1.46, "Mn–O": 1.9, "Mn–F": 1.93}, "neighbours": {"Mn": "4 O (2 at 1.90 and 2 at 2.13 Å) and 2 F at 1.93 Å [MnO₄F₂ octahedron, uneven bonds]", "S": "4 O (2 at 1.46 and 2 at 1.50 Å)", "O1": "1 S at 1.50 Å and 1 Mn at 1.90 Å (S–O–Mn 137°)", "O2": "1 S at 1.46 Å and 1 Mn at 2.13 Å (S–O–Mn 140°)", "F": "2 Mn at 1.93 Å (147° apart)"}, "shortest_distances_of_other_pairs_Å": {"Mn–Mn": 3.69}, "lowest_mixture_of_other_formulas": [{"formula": "Mn2(SO4)3", "space_group": "P2_1/c", "share_of_atoms": 0.809, "formation_energy_eV_per_atom": -1.668, "structure_is_from": "the Materials Project"}, {"formula": "MnF3", "space_group": "C2/c", "share_of_atoms": 0.191, "formation_energy_eV_per_atom": -2.774, "structure_is_from": "the Materials Project"}], "energy_above_that_mixture_meV_per_atom": 1}, "structure": {"cell": {"a": 7.156, "b": 7.35, "c": 7.096, "beta": 117.62}, "sites": [["Mn", "4c", 0.25, 0.25, 0], ["S", "4e", 0, 0.1359, 0.25], ["O", "8f", 0.1, 0.2652, 0.1608], ["O", "8f", 0.1603, 0.0266, 0.4196], ["F", "4e", 0, 0.6753, 0.25]], "relaxed_in": "r²SCAN+U (U = 1.7 eV on Mn)", "before_relaxation": {"source": "a calculated one, made by putting other elements into a structure from the Materials Project or the Crystallography Open Database and relaxing it with the learned potential PET-OMat", "space_group": "C2/c", "cell": {"a": 7.284, "b": 7.511, "c": 7.237, "beta": 117.4}, "sites": [["Mn", "4c", 0.25, 0.25, 0], ["S", "4e", 0, 0.1298, 0.25], ["O", "8f", 0.0934, 0.2577, 0.1567], ["O", "8f", 0.1617, 0.0217, 0.4131], ["F", "4e", 0, 0.6742, 0.25]]}}, "notes_on_the_results": {"notes": ["A learned potential took the relaxation's first steps, and DFT finished it. Its relaxation looked for no distortion of lower symmetry, except any that an order of spins or orbitals brings. A separate calculation of its harmonic phonons, in the same method, gave an imaginary mode. That may mean that the crystal would distort at 0 K, but in a metal or a magnet it can also be only an error of that calculation. These values are for the structure as given.", "Through its 4 O and 2 F, Mn shares corners with 2 Mn (Mn–F–Mn 147°) and 4 S. Through its 4 O, S shares corners with 4 Mn.", "The formation energy is relative to Mn's fitted energy, orthorhombic S₈, O₂'s fitted energy and F₂'s fitted energy.", "The crystal lies 16 meV per atom above another structure of this formula, one built by analogy with a form of FeSO₄F, in space group P-1. That structure has a formation energy of −1.893 eV per atom and 12.2 Å³ per atom, and is listed with 14 atoms in its primitive cell. On its own mesh of k-points, that structure's gap is 1.4 eV in r²SCAN+U (a full calculation may find another magnetic order, and a gap that differs by about 1 eV).", "In rougher runs, whose k-points may differ, another magnetic order lies only 1.8 meV per Mn above the one that is given, and has a gap in r²SCAN+U that is about 0.4 eV wider.", "Occupations of the d shells' natural orbitals, out of 1 for each spin, with U = 1.7 eV on Mn: Mn, majority 0.99 × 3, 0.98, 0.40 and minority 0.21, 0.13, 0.09, 0.06, 0.05.", "The electrons with a U may settle in several states, and this is the lowest that a search found in this cell."]}, "run_times": {"relaxation_and_ground_state": ["The learned potential PET-OMat, first guess at the structure, which DFT may not use (14 atoms): 9 s on 4 vCPUs (Intel Xeon).", "r²SCAN+U single point, 4 runs (spin-polarised): from 10 s (28 atoms, 16 k-points, light settings) to 19 s (14 atoms, 63 k-points) on 4 vCPUs (AMD EPYC), summing to 56 s.", "r²SCAN+U single point, 13 runs (spin-polarised): from 8 s (14 atoms, 128 k-points, light settings) to 34 s (28 atoms, 64 k-points, light settings) on 16 vCPUs (AMD EPYC), summing to 3.9 min.", "r²SCAN+U search for the lowest filling of the orbitals, 2 runs (spin-polarised, light settings): 13 s (28 atoms, 8 k-points) and 22 s (14 atoms, 18 k-points) on 4 vCPUs (AMD EPYC).", "r²SCAN+U relaxation, 2 runs (spin-polarised): 28 s (14 atoms, 243 k-points, 7 steps) and 41 s (28 atoms, 256 k-points, 5 steps) on 16 vCPUs (AMD EPYC).", "r²SCAN+U single point with band energies, 2 runs (28 atoms, 256 k-points, spin-polarised): 33 s (bands at 5 k-points) and 63 s (bands at 120 k-points) on 16 vCPUs (AMD EPYC).", "Together these used 1.9 vCPU-hours."]}}